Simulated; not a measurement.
{"material": "amorphous Al₀.₅Hf₀.₅O₁.₂₇N₀.₃₂ on GaN", "family": "amorphous insulators on GaN and silicon carbide", "design": {"channel": "GaN", "host": "Al", "guest": "Hf", "share": 0.5, "nitrogen": 0.2}, "what": "one cell of amorphous Al₀.₅Hf₀.₅O₁.₂₇N₀.₃₂", "formula": "Al22Hf22N14O56", "method": "Quenched from the melt with the learned potential PET-MAD, which also gave the vibrations, and relaxed with its cell in r²SCAN (our DFT code). The gap with vibrations is from one snapshot, so its difference from the gap at rest is noisy. A gap is at Γ. It passes over one filled level for every 20 anions, and up to as many empty ones that are spread over fewer than ten atoms. The optical permittivity is from r²SCAN in VASP.", "check_against_measurements": {"summary": "Barriers for holes were compared with 18 photoemission values from three groups, mostly of simple oxides on GaN. A change of insulator within one group's values was 0.63 eV off, against 1.03 eV for predicting no change, but among the metal oxides alone it was hardly better than predicting no change. Barriers for electrons failed the same check (1.6 eV off, no better than no change), and oxynitrides, the interface's own dipole and the other properties are unchecked.", "properties": {"barrier for holes": {"bar": "missed, with an error in a change of 0.63 eV, where 0.5 was allowed and predicting no change gives 1.03", "least_change_taken_as_resolved": "0.65 eV"}}, "failed": {"barrier for electrons": "an error in a change of 1.63 eV, against a bar of 0.50 and 1.60 for predicting no change"}}, "known_limit": "Against 12 measured cases on GaN and SiC, ten of this method's conduction edges were within about 0.8 eV, as often high as low. MgO's was about 3 eV too low, and that of an oxide of Al and Ti 1.5 eV too high. So a change in the barrier for electrons between insulators was no better than predicting none.", "caveats": ["By our own rule, a cell is partly crystallised if its cations' strongest Bragg peak is over half a perfect crystal's. Glassy ones have 0.15 to 0.4 of it, and some lie between.", "The hybrid's gaps of these glasses can miss those of real films by about 2 eV either way. Silica's is 9.9 eV against a measured 8.9 (Afanas'ev and Stesmans, 2000), and MgO's barriers on GaN are 2.3 eV for holes and 0.1 for electrons, against a measured 1.2 and 2.8 (Supardan and colleagues, 2019)."], "quench_ps": 13.8, "partly_crystallised": false, "density_g_cm3": 6.521, "optical_permittivity_zz": 3.874, "gap_ev": {"r2scan": 3.903, "hse06": 4.77, "dielectric_dependent_pbe0": 5.575, "dielectric_dependent_pbe0_with_vibrations": 5.485}, "cations": {"Al": {"anions_around": 4.455, "median_bond_angstrom": 1.831}, "Hf": {"anions_around": 6.045, "median_bond_angstrom": 2.115}}, "largest_force_left_ev_angstrom": 0.045, "structure_from_learned_potential": {"lattice_angstrom": [[11.265, 0.0, 0.0], [0.0, 11.265, 0.0], [0.0, 0.0, 11.265]], "sites_fractional": [["O", 0.1878, 0.3348, 0.8993], ["Al", 0.7999, 0.3438, 0.9159], ["N", 0.3016, 0.8604, 0.39], ["O", 0.3864, 0.22, 0.871], ["Al", 0.7778, 0.2023, 0.0974], ["O", 0.6996, 0.082, 0.1466], ["Hf", 0.3786, 0.143, 0.2474], ["Hf", 0.0174, 0.8026, 0.9779], ["Hf", 0.4143, 0.6231, 0.1107], ["O", 0.1624, 0.3759, 0.3705], ["O", 0.7872, 0.4733, 0.2743], ["Al", 0.3804, 0.632, 0.5799], ["O", 0.1529, 0.8926, 0.0569], ["Hf", 0.2909, 0.3237, 0.4968], ["O", 0.9544, 0.7845, 0.1482], ["Hf", 0.4553, 0.1202, 0.5698], ["Al", 0.7294, 0.977, 0.495], ["Hf", 0.9095, 0.2258, 0.5692], ["N", 0.4662, 0.9535, 0.9518], ["Hf", 0.9103, 0.6116, 0.1985], ["N", 0.6132, 0.7495, 0.777], ["N", 0.0047, 0.1844, 0.7293], ["O", 0.8301, 0.7371, 0.313], ["O", 0.0336, 0.4548, 0.189], ["O", 0.1962, 0.1388, 0.2682], ["Hf", 0.1682, 0.8352, 0.5267], ["O", 0.2058, 0.3321, 0.1213], ["O", 0.7747, 0.3434, 0.5216], ["Hf", 0.5685, 0.5588, 0.8422], ["N", 0.7707, 0.5969, 0.0804], ["O", 0.9648, 0.3956, 0.6115], ["Hf", 0.0638, 0.3853, 0.7595], ["O", 0.9536, 0.3946, 0.9295], ["N", 0.2682, 0.7284, 0.634], ["O", 0.406, 0.5657, 0.7453], ["O", 0.4915, 0.4124, 0.9084], ["O", 0.0287, 0.7178, 0.6033], ["Al", 0.2638, 0.6803, 0.7913], ["Hf", 0.9067, 0.7059, 0.4757], ["O", 0.5696, 0.0773, 0.7059], ["O", 0.7658, 0.8305, 0.5433], ["Al", 0.2694, 0.7536, 0.2728], ["Hf", 0.0044, 0.1153, 0.9019], ["O", 0.3387, 0.7761, 0.8909], ["Al", 0.4886, 0.5571, 0.37], ["Al", 0.4953, 0.8018, 0.8876], ["Hf", 0.8019, 0.4628, 0.6721], ["N", 0.45, 0.2973, 0.6317], ["O", 0.2819, 0.5471, 0.0312], ["O", 0.8946, 0.2184, 0.2034], ["O", 0.7434, 0.497, 0.8603], ["Al", 0.9276, 0.8663, 0.2829], ["O", 0.4346, 0.2315, 0.101], ["O", 0.5975, 0.4544, 0.4242], ["Hf", 0.7242, 0.1206, 0.7738], ["Al", 0.7528, 0.4644, 0.4236], ["O", 0.9808, 0.1905, 0.4111], ["O", 0.4277, 0.2283, 0.3921], ["N", 0.5134, 0.7011, 0.4901], ["Al", 0.109, 0.5152, 0.323], ["Al", 0.3109, 0.8942, 0.0128], ["O", 0.599, 0.156, 0.9097], ["Al", 0.5419, 0.2824, 0.9893], ["Al", 0.6646, 0.7198, 0.087], ["N", 0.1714, 0.5324, 0.7931], ["O", 0.6127, 0.506, 0.6654], ["O", 0.1216, 0.9743, 0.6136], ["O", 0.0816, 0.154, 0.0676], ["O", 0.5418, 0.5207, 0.2044], ["O", 0.2919, 0.0445, 0.096], ["Hf", 0.1898, 0.1155, 0.6847], ["O", 0.0024, 0.9996, 0.2327], ["Hf", 0.4812, 0.8479, 0.3684], ["Al", 0.5237, 0.4207, 0.5597], ["N", 0.383, 0.4918, 0.4915], ["O", 0.8636, 0.7351, 0.884], ["O", 0.1149, 0.75, 0.8375], ["O", 0.7734, 0.9616, 0.7916], ["O", 0.9774, 0.5678, 0.3832], ["Al", 0.8679, 0.5819, 0.9278], ["O", 0.4783, 0.0001, 0.2479], ["Al", 0.055, 0.6462, 0.7369], ["Al", 0.6866, 0.4702, 0.1522], ["O", 0.3392, 0.7901, 0.132], ["Al", 0.7438, 0.8284, 0.8555], ["N", 0.2087, 0.3169, 0.6603], ["Al", 0.4673, 0.0794, 0.8348], ["O", 0.7749, 0.3003, 0.7592], ["O", 0.2805, 0.1398, 0.5252], ["N", 0.6925, 0.3372, 0.0533], ["O", 0.8371, 0.184, 0.9482], ["Hf", 0.6522, 0.7054, 0.5996], ["O", 0.8184, 0.9841, 0.3622], ["O", 0.933, 0.5521, 0.7683], ["Hf", 0.5848, 0.9641, 0.1021], ["O", 0.5912, 0.8063, 0.2038], ["O", 0.4015, 0.6632, 0.2921], ["O", 0.0043, 0.6076, 0.0174], ["N", 0.5372, 0.6692, 0.9896], ["Hf", 0.0772, 0.2729, 0.2339], ["O", 0.7779, 0.0998, 0.585], ["N", 0.7815, 0.5864, 0.5371], ["Al", 0.9058, 0.0994, 0.3069], ["O", 0.1847, 0.0917, 0.8708], ["O", 0.6962, 0.8524, 0.0062], ["Al", 0.1366, 0.0244, 0.151], ["O", 0.0263, 0.8286, 0.4027], ["O", 0.3609, 0.051, 0.7121], ["O", 0.1681, 0.641, 0.2629], ["Hf", 0.263, 0.2016, 0.0006], ["O", 0.567, 0.9778, 0.4752], ["Hf", 0.3396, 0.3807, 0.7752], ["Hf", 0.129, 0.4697, 0.016], ["O", 0.9575, 0.957, 0.9289]]}, "structure_after_r2scan": {"lattice_angstrom": [[11.412, 0.108, 0.171], [0.108, 11.256, -0.146], [0.171, -0.146, 11.13]], "sites_fractional": [["O", 0.1764, 0.3275, 0.9027], ["Al", 0.7986, 0.3443, 0.9122], ["N", 0.2979, 0.8563, 0.3978], ["O", 0.3826, 0.2219, 0.8682], ["Al", 0.7754, 0.2034, 0.0972], ["O", 0.6931, 0.0866, 0.1446], ["Hf", 0.3707, 0.1453, 0.2465], ["Hf", 0.0156, 0.8023, 0.9768], ["Hf", 0.4159, 0.6185, 0.1109], ["O", 0.1613, 0.3766, 0.3736], ["O", 0.79, 0.4751, 0.2731], ["Al", 0.3721, 0.6302, 0.5798], ["O", 0.1517, 0.8927, 0.0533], ["Hf", 0.2938, 0.3267, 0.4925], ["O", 0.9584, 0.7838, 0.1504], ["Hf", 0.4588, 0.1223, 0.569], ["Al", 0.7252, 0.9768, 0.4944], ["Hf", 0.9095, 0.2222, 0.5738], ["N", 0.4666, 0.9548, 0.953], ["Hf", 0.9089, 0.6126, 0.1983], ["N", 0.6178, 0.7465, 0.7799], ["N", 0.0117, 0.1859, 0.7289], ["O", 0.8301, 0.7415, 0.3153], ["O", 0.0342, 0.4545, 0.1906], ["O", 0.1902, 0.1399, 0.2705], ["Hf", 0.1582, 0.8314, 0.5269], ["O", 0.207, 0.3309, 0.1242], ["O", 0.7795, 0.3443, 0.5201], ["Hf", 0.5701, 0.5547, 0.8415], ["N", 0.7714, 0.598, 0.0805], ["O", 0.9692, 0.3892, 0.6083], ["Hf", 0.0639, 0.3856, 0.7594], ["O", 0.942, 0.406, 0.9274], ["N", 0.2386, 0.7024, 0.6359], ["O", 0.405, 0.569, 0.7472], ["O", 0.496, 0.4127, 0.912], ["O", 0.0137, 0.7332, 0.6105], ["Al", 0.2673, 0.6698, 0.8016], ["Hf", 0.9016, 0.7121, 0.4794], ["O", 0.5715, 0.0783, 0.7031], ["O", 0.7555, 0.8309, 0.5443], ["Al", 0.2714, 0.7513, 0.2754], ["Hf", 0.0069, 0.1135, 0.9013], ["O", 0.343, 0.7775, 0.8867], ["Al", 0.4895, 0.556, 0.3683], ["Al", 0.4979, 0.8016, 0.8892], ["Hf", 0.8099, 0.4662, 0.6691], ["N", 0.4507, 0.3006, 0.6291], ["O", 0.2908, 0.5415, 0.0243], ["O", 0.888, 0.2195, 0.204], ["O", 0.7465, 0.5009, 0.8541], ["Al", 0.9267, 0.8692, 0.2846], ["O", 0.4334, 0.2289, 0.1007], ["O", 0.6005, 0.4575, 0.4233], ["Hf", 0.7223, 0.1191, 0.7741], ["Al", 0.7534, 0.4627, 0.4236], ["O", 0.9781, 0.1903, 0.4093], ["O", 0.4257, 0.2376, 0.3838], ["N", 0.5043, 0.7045, 0.4982], ["Al", 0.1104, 0.515, 0.3227], ["Al", 0.3093, 0.8925, 0.0128], ["O", 0.5953, 0.1581, 0.9097], ["Al", 0.5431, 0.2854, 0.9953], ["Al", 0.6637, 0.7207, 0.0888], ["N", 0.1775, 0.5228, 0.8056], ["O", 0.613, 0.5079, 0.6627], ["O", 0.1269, 0.9756, 0.6148], ["O", 0.0789, 0.1556, 0.0699], ["O", 0.5434, 0.5186, 0.2041], ["O", 0.2875, 0.0442, 0.0941], ["Hf", 0.1955, 0.1175, 0.6827], ["O", 0.0001, 0.0006, 0.2316], ["Hf", 0.4771, 0.8461, 0.3697], ["Al", 0.5239, 0.423, 0.5589], ["N", 0.3852, 0.491, 0.4881], ["O", 0.8661, 0.7318, 0.887], ["O", 0.1205, 0.7421, 0.8432], ["O", 0.7692, 0.96, 0.7954], ["O", 0.9812, 0.5771, 0.3823], ["Al", 0.878, 0.5757, 0.924], ["O", 0.4679, 0.0004, 0.2497], ["Al", 0.0762, 0.6477, 0.7221], ["Al", 0.6903, 0.4727, 0.1527], ["O", 0.3366, 0.7872, 0.1313], ["Al", 0.7475, 0.8249, 0.8565], ["N", 0.2132, 0.3172, 0.6614], ["Al", 0.4687, 0.0797, 0.8338], ["O", 0.78, 0.2971, 0.7538], ["O", 0.2882, 0.1394, 0.5209], ["N", 0.6915, 0.3387, 0.0522], ["O", 0.8383, 0.1853, 0.9455], ["Hf", 0.6462, 0.7033, 0.6], ["O", 0.8165, 0.9856, 0.3607], ["O", 0.9483, 0.5539, 0.7588], ["Hf", 0.5818, 0.9674, 0.1037], ["O", 0.5906, 0.8098, 0.209], ["O", 0.4094, 0.669, 0.2931], ["O", 0.0072, 0.6064, 0.02], ["N", 0.5377, 0.6712, 0.9921], ["Hf", 0.0724, 0.2727, 0.236], ["O", 0.7796, 0.0969, 0.5856], ["N", 0.7833, 0.5869, 0.5365], ["Al", 0.9006, 0.1018, 0.306], ["O", 0.1853, 0.0884, 0.8687], ["O", 0.6944, 0.8518, 0.0085], ["Al", 0.1336, 0.025, 0.1504], ["O", 0.0236, 0.8321, 0.4034], ["O", 0.3656, 0.0514, 0.7095], ["O", 0.1849, 0.6297, 0.2619], ["Hf", 0.2607, 0.1995, 0.9988], ["O", 0.5673, 0.981, 0.4713], ["Hf", 0.3355, 0.3817, 0.7781], ["Hf", 0.1366, 0.4722, 0.0175], ["O", 0.9581, 0.9567, 0.924]]}, "run_times": ["r²SCAN and HSE06 on the channel's crystal in our DFT code (4 atoms): 11 s on 16 vCPUs (Intel Xeon).", "melt, quench and vibrations of the glass with PET-MAD, 6 runs (114 atoms): 3,104 to 4,281 s each on 4 vCPUs (AMD EPYC).", "r²SCAN relaxation of the glass in our DFT code, 6 runs (114 atoms): 205 to 747 s each on 16 vCPUs (Intel Xeon).", "levels of the glass in our DFT code, once with HSE06 and twice with dielectric-dependent PBE0, 6 runs (114 atoms): 409 to 640 s each on 16 vCPUs (AMD EPYC).", "melt and quench of the insulator on the channel with PET-MAD, 10 runs (295 atoms): 1,463 to 2,541 s each on 16 vCPUs (AMD EPYC).", "r²SCAN relaxation of the stack in our DFT code, 10 runs (385 atoms): 346 to 1,913 s each on 16 vCPUs (AMD EPYC, Intel Xeon)."]}